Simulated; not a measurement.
{"title": "Selective deposition: binding and first reactions of HfCp(NMe₂)₃ [(cyclopentadienyl)tris(dimethylamido)hafnium] on Ru(0001), with a full layer of H in fcc hollows", "notation": "A star marks what is bound to the surface. Cp is cyclopentadienyl and NMe₂ is dimethylamido.", "series": [{"series": "Selective deposition: HfCp(NMe₂)₃ [(cyclopentadienyl)tris(dimethylamido)hafnium] on each surface", "what_changes": "the surface"}, {"series": "Selective deposition: each precursor on Ru(0001), with a full layer of H in fcc hollows", "what_changes": "the precursor"}], "method": {"slab": "The slab was cut from the bulk crystal, with 4 atomic layers. The lowest 2 are held at the bulk's places. For this record DFT relaxed all but the 32 held atoms of the slab's 80 (Ru₆₄H₁₆), in a periodic cell of 10.79 by 10.79 Å at 120° (1.01 nm²) that is 30 Å high.", "dft": "Plane-wave PAW DFT, with a cutoff of 510 eV (around which the plane waves fade out), a 3×3 mesh of k-points shifted from Γ by 0.5 and 0.5 of a step, Gaussian smearing of 0.2 eV and a dipole correction. Each gas is one molecule in a box, at the same cutoff. Structures were converged on r²SCAN+rVV10's own forces, to 0.03 eV/Å unless a doubt says otherwise, by our optimiser, in which a learned potential only chooses the next point. Each energy is then a single point with a search for lower electronic states, magnetic ones included. The values in optB88-vdW, rev-vdW-DF2 and RPBE are such single points on r²SCAN+rVV10's structures, and not those methods' own minima or saddles. RPBE has no dispersion term, so can put a state that dispersion binds, as it does a large adsorbed molecule, far too high.", "search_for_poses": "Poses of the whole molecule were proposed by the learned potential PET-MAD-S 1.6.0 and another learned potential, from 240 starts and by brief heating. DFT relaxed 6 of the lowest. The bound state is the lowest that stayed whole, of those and of the reactions' own starts, and a lower one may exist.", "search_for_reactions": "The sorts of reaction were chosen by rule, from the molecule's groups and the face's sites. Each was searched with the potential PET-MAD (PET-MAD-S 1.6, learned from r²SCAN without spin), with D3(BJ) added, from many docked starts at a few sites of each kind and from the lowest poses, by climbing from half-made bonds and by driving them. DFT followed the likeliest paths of the likeliest sorts, going by their tops and by how firmly their products are held. A product is its own path's, and a lower one may lie at another site. A saddle has a negative curvature in DFT, and was followed down on both sides. No barrier was searched for between the gas, the bound state and a path's own start. A lower path, or another reaction altogether, may exist.", "warnings": "The optimiser's points go through the program's interface for dynamics, which can warn of a trajectory's energy whenever the search jumps to an unrelated structure. A real change of electronic state at a given structure shows against its single point, and is then listed as a doubt.", "states": "All of these are r²SCAN+rVV10's, unless a key names another method. An atom's number is its place in the cell, and a bonded neighbour is any atom within about 1.3 times the sum of the covalent radii, which at a saddle can be a mere contact. Energies count from the surface before the step, with any arriving gas far away. An imaginary wavenumber is from DFT's curvature along a direction that the optimiser's model gave, so its size is a lower limit. Where a molecule has no bound empty level, its LUMO is a state of its box. A d band's centre is taken from 10 eV below the Fermi level to 5 eV above. The dipole is the whole cell's, and is positive where its positive end is on top. Lists of vibrations hold the other atoms still, and so can give a smaller imaginary one. Positions are those of the molecule and the atoms that hold it, with the vacuum along +z."}, "known_errors": ["This method's transition states missed our check against measurements: r²SCAN+rVV10 put 18 of 19, mostly of small molecules on silicon and metals, lower against the gas than experiments do, and was off by 0.38 eV on average (76% of their mean size, or 3.7 decades in a rate at 250 °C), and rev-vdW-DF2 by 0.30 eV (59%). A second check judged r²SCAN+rVV10's mean errors by pass marks that we fixed beforehand. Its measurements are mostly of small molecules, and its desorptions mostly of weakly bound ones, near 200 K. The 55 free-energy barriers to desorption from metals were 22% off, mostly too high, which passes, but is no better than guessing one value for all (rev-vdW-DF2 was 30% off, mostly too low, and misses). Without Au and Ag r²SCAN+rVV10's error is 32%, which would miss. The 31 on bare oxides and graphite were 18% off, which passes (rev-vdW-DF2 was 29% off, and misses). The 20 prefactors of desorption were 1.5 decades off, mostly too high, which only just passes, but is no better than guessing one value for all. The 16 free-energy barriers to a first reaction on metals were 26% off, mostly too low, which misses (rev-vdW-DF2 was 26% off, mostly too low, and misses). The 14 free-energy barriers to a layer's decomposition on metals were 51% off, mostly too high, which misses, and is no better than guessing one value for all (rev-vdW-DF2 was 50% off, and misses). The worst was four times too high, in a perfect layer that left its fragments no free site, and 3 more layers gave no value. The 10 chances that a precursor reacts at a collision were 4.2 decades off, too high in 8, which misses, and is no better than guessing one value for all (rev-vdW-DF2 was 4.0 decades off, too high in 8, and misses). About half of those references are our estimates from the dose that saturates a face, whereas the calculation is for its best site. The 12 chances that H₂ or CH₄ reacts at a collision with a metal were 1.6 decades off, too high in 12, which passes (rev-vdW-DF2 was 1.0 decades off, too high in 10, and passes). The 43 full layers' densities were 27% off, which misses. On metals the outcome was right for 42 of 43 molecules that react on heating, and 18 of 27 that leave whole, which misses. Another 5 of its slowest cases hadn't ended. No rate was checked for a precursor of Mo, Ru or Hf, on a native oxide, or for any precursor on a layer.", "In r²SCAN+rVV10, 39 bound states moved by 0.02 eV on average (1% of the binding), and by 0.2 eV at most. The tops of 34 fastest reactions moved by 0.11 eV (11% of the barrier): four were lower by 0.1 to 0.5 eV, and three were higher, the worst by 0.8 and 1.2 eV. Once a slower reaction's top fell by 0.5 eV, which made it the fastest. Both searches share their potentials and their rules for sites, so they can miss the same path.", "Outside the rates, energies are electronic ones, extrapolated to no smearing, with no zero-point, thermal or entropy terms and no spin–orbit coupling. They hold for this slab and coverage, and the slab's size wasn't varied for this case.", "The face is one ideal slab, without steps, defects or impurities other than any that its description names, and it carries one such molecule in each cell.", "These are calculated steps on ideal slabs, and no forecast of whether or where a film grows, even where the methods agree. A rule that we built on such steps called 22 of 50 published cases of selective deposition rightly (44%), where always saying “no selectivity” gets 25."], "doubts": ["A ligand's leaving with one of the face's H wasn't among the sorts that were searched, and its top might be lower.", "Some of these results are doubtful; see the notes after them."], "binding": {"value": {"quantity": "adsorption energy, which is negative where it binds. With its sign turned it's the barrier to desorption, if none lies in the way of adsorption", "eV": {"r²SCAN+rVV10": -1.04, "optB88-vdW": -1.11, "rev-vdW-DF2": -0.85, "RPBE": 0.8}, "agreement": "The slab's 3 methods with dispersion agree on the sign, and span 0.26 eV, or 25% of r²SCAN+rVV10's value. RPBE, without dispersion, has the opposite sign to r²SCAN+rVV10."}, "relaxed_poses_above_the_lowest_in_r²SCAN+rVV10_eV": "0.00 (it reacted), 0.02 (it reacted), 0.36, 0.39, 0.39, 0.40. These are the relaxations' own energies, before any search for a lower magnetic state.", "held_by": "no bond or hydrogen bond, going by distances", "shortest_distances_Å": {"its H to the face's Ru": 2.9}, "states": {"the surface alone": {"bonded_neighbours_Å": {"Ru58": "H77 1.87, H73 1.87, H78 1.87, 9 Ru at 2.62 to 2.70", "Ru62": "H66 1.87, H77 1.87, H65 1.87, 9 Ru at 2.62 to 2.70"}, "bader_charges_e": {"Ru58": 0.21, "Ru62": 0.21}, "work_function_eV": 5.07, "d_band_centres_from_the_fermi_level_eV": {"Ru58": -1.93, "Ru62": -1.93}, "dipole_e_Å": 0.05}, "the free molecule": {"bonded_neighbours_Å": {"Hf81": "N111 2.04, N93 2.04, N102 2.05, C85 2.51, C84 2.53, C86 2.54, C82 2.56, C83 2.56", "H108": "C103 1.09", "H115": "C110 1.10"}, "bader_charges_e": {"Hf81": 2.35, "H108": -0.03, "H115": -0.02}, "homo_lumo_gap_eV": {"r²SCAN+rVV10": 3.83}}, "the bound molecule": {"bonded_neighbours_Å": {"Ru58": "H73 1.87, H77 1.87, H78 1.88, 9 Ru at 2.62 to 2.70", "Ru62": "H65 1.87, H77 1.87, H66 1.88, 9 Ru at 2.62 to 2.70", "Hf81": "N93 2.04, N102 2.07, N111 2.07, C82 2.48, C83 2.50, C86 2.50, C84 2.54, C85 2.54", "H108": "C103 1.10", "H115": "C110 1.10"}, "bader_charges_e": {"Ru58": 0.21, "Ru62": 0.21, "Hf81": 2.35, "H108": -0.01, "H115": -0.01, "sum over the atoms from the gas": 0.1}, "work_function_eV": 4.32, "dipole_e_Å": 0.47}}, "vibrations": {"method": "r²SCAN+rVV10, harmonic, with imaginary wavenumbers written as negative", "moving_atoms": "C11H23HfN3", "zero_point_energy_less_the_reactants_eV": 0.01, "wavenumbers_per_cm": [3229, 3217, 3217, 3203, 3202, 3102, 3101, 3084, 3074, 3073, 3070, 2963, 2959, 2956, 2954, 2940, 2937, 2921, 2918, 2914, 2908, 2906, 2903, 1502, 1499, 1489, 1484, 1481, 1475, 1474, 1469, 1464, 1462, 1460, 1459, 1453, 1446, 1444, 1444, 1436, 1422, 1421, 1417, 1388, 1385, 1283, 1263, 1255, 1246, 1167, 1151, 1148, 1148, 1145, 1131, 1129, 1097, 1087, 1085, 1083, 1081, 1071, 1066, 1063, 1038, 1032, 978, 959, 945, 906, 904, 862, 860, 812, 805, 802, 631, 628, 534, 520, 516, 350, 340, 322, 315, 305, 298, 278, 263, 256, 245, 229, 227, 225, 212, 210, 200, 197, 155, 137, 133, 127, 122, 115, 108, 80, 74, 61, 51, 31, 28, 17, 13, 13]}, "positions_Å": "Ru58 5.39 3.12 12.34; Ru62 -2.70 3.12 12.34; Hf81 1.35 3.63 16.96; C82 1.36 5.62 18.44; C83 2.50 5.75 17.62; C84 2.08 5.97 16.29; C85 0.66 5.98 16.28; C86 0.22 5.77 17.61; H87 1.35 5.44 19.50; H88 3.53 5.66 17.95; H89 2.71 6.10 15.43; H90 0.04 6.13 15.41; H91 -0.81 5.70 17.93; C92 0.17 2.36 19.50; N93 1.35 2.55 18.69; C94 2.55 2.34 19.48; H95 0.11 1.34 19.90; H96 0.15 3.04 20.37; H97 -0.73 2.54 18.91; H98 3.45 2.50 18.88; H99 2.60 3.02 20.35; H100 2.59 1.32 19.88; C101 3.26 1.42 16.18; N102 3.13 2.87 16.22; C103 4.44 3.47 16.10; H104 3.90 1.06 17.01; H105 2.30 0.92 16.25; H106 3.73 1.09 15.24; H107 5.07 3.25 16.98; H108 4.98 3.07 15.22; H109 4.38 4.55 15.98; C110 -1.74 3.53 16.08; N111 -0.45 2.89 16.25; C112 -0.64 1.45 16.25; H113 -2.39 3.36 16.95; H114 -1.65 4.60 15.92; H115 -2.28 3.12 15.21; H116 0.30 0.92 16.43; H117 -1.04 1.10 15.28; H118 -1.35 1.14 17.02"}, "reactions": [{"sort": "scission of one of its C–H bonds", "equation": "HfCp(NMe₂)₃ → C₁₁H₂₂HfN₃* + H*, by C–H scission", "reacting_bonds": {"where_the_path's_search_began": "at a C bonded to three H and one N, with the molecule's H brought to a RuH₃ bonded to nine Ru, and its C to a RuH₃ bonded to nine Ru", "bonds_to_break": ["C92–H95"], "pairs_that_the_search_drew_together": ["H95–Ru52", "C92–Ru64"]}, "outcome": "One saddle was found on the path. The product has a lower form, which a learned potential found and DFT relaxed, and the way to it wasn't calculated. The reaction energy is that form's.", "values": [{"quantity": "barrier, from the bound molecule to the highest saddle", "eV": {"r²SCAN+rVV10": 1.25, "optB88-vdW": 1.31, "rev-vdW-DF2": 1.2, "RPBE": 1.23}, "agreement": "The slab's 3 methods with dispersion span 0.11 eV, or 9% of r²SCAN+rVV10's value."}, {"quantity": "energy of the highest saddle, from the reactants apart", "eV": {"r²SCAN+rVV10": 0.2, "optB88-vdW": 0.2, "rev-vdW-DF2": 0.35, "RPBE": 2.03}, "agreement": "The slab's 3 methods with dispersion agree on the sign, and span 0.15 eV, or 75% of r²SCAN+rVV10's value. RPBE, without dispersion, has the same sign as r²SCAN+rVV10."}, {"quantity": "reaction energy with all the products on the surface, from the reactants apart", "eV": {"r²SCAN+rVV10": -0.19, "optB88-vdW": -0.17, "rev-vdW-DF2": 0.01, "RPBE": 1.76}, "agreement": "The slab's 3 methods with dispersion lie on both sides of zero, and span 0.20 eV, or 105% of r²SCAN+rVV10's value. RPBE, without dispersion, has the opposite sign to r²SCAN+rVV10."}], "states": [{"state": "the path's start", "is": "a minimum", "energy_eV": -1.02, "lengths_Å": {"C92–H95": 1.1, "H95–Ru52": 3.87, "C92–Ru64": 3.84}, "bonded_neighbours_Å": {"Ru52": "H67 1.87, H71 1.88, H72 1.88, 9 Ru at 2.62 to 2.70", "Ru64": "H67 1.87, H68 1.88, H79 1.88, 9 Ru at 2.62 to 2.70", "C92": "H97 1.09, H95 1.10, H96 1.10, N93 1.45", "H95": "C92 1.10"}, "bader_charges_e": {"Ru52": 0.21, "Ru64": 0.21, "C92": 0.37, "H95": 0.0, "sum over the atoms from the gas": 0.1}, "work_function_eV": 4.37, "dipole_e_Å": 0.44}, {"state": "the saddle", "is": "a saddle", "energy_eV": 0.2, "lengths_Å": {"C92–H95": 1.97, "H95–Ru52": 2.03, "C92–Ru64": 3.13}, "imaginary_wavenumber_per_cm": 515, "bonded_neighbours_Å": {"Ru52": "H67 1.77, H71 1.87, H72 1.88, 9 Ru at 2.65 to 2.73", "Ru64": "H95 1.69, H79 1.86, H68 1.87, 9 Ru at 2.64 to 2.72", "C92": "H97 1.08, H96 1.09, N93 1.31", "H95": "Ru64 1.69"}, "bader_charges_e": {"Ru52": 0.2, "Ru64": 0.17, "C92": 0.63, "H95": -0.15, "sum over the atoms from the gas": 0.41}, "work_function_eV": 2.85, "dipole_e_Å": 1.29, "other_bonds_since_the_reactants": "Ru64–H67 parted"}, {"state": "the path's end", "is": "a minimum", "energy_eV": 0.14, "lengths_Å": {"C92–H95": 2.65, "H95–Ru52": 1.92, "C92–Ru64": 3.16}, "bonded_neighbours_Å": {"Ru52": "H67 1.82, H72 1.87, H95 1.92, H71 1.95, 9 Ru at 2.63 to 2.75", "Ru64": "H95 1.75, H68 1.86, H79 1.86, 9 Ru at 2.63 to 2.72", "C92": "H97 1.08, H96 1.09, N93 1.30", "H95": "Ru64 1.75, Ru52 1.92, Ru63 1.97"}, "bader_charges_e": {"Ru52": 0.21, "Ru64": 0.17, "C92": 0.65, "H95": -0.22, "sum over the atoms from the gas": 0.38}, "work_function_eV": 2.72, "dipole_e_Å": 1.36, "other_bonds_since_the_reactants": "Ru51–H67, Ru63–H95 and Ru64–H95 formed, and Ru64–H67 parted"}, {"state": "the settled product", "bonded_neighbours_Å": {"Ru52": "H95 1.85, H72 1.87, H71 1.88, 9 Ru at 2.60 to 2.73", "Ru64": "H95 1.85, H68 1.86, H79 1.87, 9 Ru at 2.62 to 2.73", "C92": "H97 1.08, H96 1.09, N93 1.30", "H95": "Ru63 1.82, Ru64 1.85, Ru52 1.85"}, "bader_charges_e": {"Ru52": 0.18, "Ru64": 0.18, "C92": 0.65, "H95": -0.22}, "work_function_eV": 2.74, "dipole_e_Å": 1.34}], "vibrations_at_its_top": {"method": "r²SCAN+rVV10, harmonic, with imaginary wavenumbers written as negative", "moving_atoms": "C11H24HfN3", "zero_point_energy_less_the_reactants_eV": -0.13, "wavenumbers_per_cm": [3227, 3220, 3213, 3209, 3197, 3193, 3112, 3100, 3095, 3077, 3061, 3049, 3025, 3009, 2995, 2990, 2975, 2964, 2947, 2934, 2932, 2923, 1597, 1550, 1511, 1507, 1489, 1484, 1480, 1476, 1473, 1471, 1463, 1460, 1458, 1456, 1455, 1450, 1435, 1428, 1426, 1390, 1389, 1381, 1282, 1281, 1274, 1250, 1212, 1168, 1159, 1150, 1143, 1142, 1125, 1102, 1096, 1091, 1085, 1079, 1076, 1070, 1034, 1031, 1013, 976, 963, 947, 936, 924, 904, 864, 857, 822, 814, 811, 744, 654, 629, 626, 554, 539, 529, 409, 365, 340, 323, 314, 308, 302, 286, 283, 273, 263, 233, 213, 209, 202, 181, 167, 154, 150, 139, 124, 121, 118, 103, 90, 78, 56, 50, 43, 29, 20, 13, -7, -514]}, "positions_Å": {"the saddle": "Ru52 -2.71 7.80 12.40; Ru64 -5.38 7.78 12.37; Hf81 -5.13 9.92 17.28; C82 -2.93 11.04 17.59; C83 -3.29 11.30 16.24; C84 -4.44 12.12 16.25; C85 -4.80 12.36 17.60; C86 -3.86 11.70 18.43; H87 -2.09 10.45 17.91; H88 -2.78 10.95 15.36; H89 -4.96 12.47 15.37; H90 -5.65 12.93 17.94; H91 -3.86 11.69 19.51; C92 -5.04 7.40 15.46; N93 -4.30 8.19 16.19; C94 -2.89 7.83 16.29; H95 -4.29 7.64 13.66; H96 -4.70 6.40 15.20; H97 -6.09 7.62 15.32; H98 -2.49 8.09 17.27; H99 -2.75 6.75 16.13; H100 -2.31 8.36 15.53; C101 -7.78 9.10 16.72; N102 -6.99 10.33 16.68; C103 -7.80 11.45 16.26; H104 -7.20 8.27 17.14; H105 -8.66 9.22 17.36; H106 -8.12 8.81 15.72; H107 -8.58 11.67 17.00; H108 -7.19 12.35 16.12; H109 -8.30 11.24 15.31; C110 -6.62 9.06 19.92; N111 -5.43 9.07 19.11; C112 -4.29 8.59 19.86; H113 -6.49 9.67 20.83; H114 -7.47 9.48 19.37; H115 -6.89 8.05 20.25; H116 -3.37 8.64 19.27; H117 -4.42 7.54 20.17; H118 -4.12 9.18 20.78", "the settled product": "Ru52 -2.69 7.80 12.34; Ru63 -4.05 5.45 12.49; Ru64 -5.41 7.81 12.36; Hf81 -5.11 10.47 17.19; C82 -2.72 11.03 17.55; C83 -2.98 11.40 16.21; C84 -3.90 12.47 16.22; C85 -4.22 12.75 17.58; C86 -3.48 11.87 18.40; H87 -2.05 10.24 17.87; H88 -2.56 10.95 15.32; H89 -4.31 12.96 15.35; H90 -4.91 13.51 17.92; H91 -3.50 11.83 19.48; C92 -5.57 7.87 15.50; N93 -4.67 8.56 16.12; C94 -3.34 7.95 16.19; H95 -4.04 7.04 13.35; H96 -5.39 6.85 15.18; H97 -6.57 8.27 15.37; H98 -2.68 8.45 15.48; H99 -2.92 8.06 17.20; H100 -3.38 6.89 15.93; C101 -7.86 10.35 16.56; N102 -6.80 11.36 16.59; C103 -7.31 12.65 16.20; H104 -7.50 9.39 16.96; H105 -8.70 10.65 17.19; H106 -8.22 10.18 15.54; H107 -7.85 12.59 15.24; H108 -8.02 13.03 16.95; H109 -6.51 13.38 16.08; C110 -6.83 9.95 19.78; N111 -5.65 9.69 18.99; C112 -4.67 8.95 19.75; H113 -6.58 10.49 20.71; H114 -7.54 10.57 19.22; H115 -7.33 9.02 20.07; H116 -3.75 8.79 19.18; H117 -5.05 7.95 20.03; H118 -4.39 9.46 20.68"}}, {"sort": "scission of its Hf–C₅H₅ bond", "equation": "HfCp(NMe₂)₃ → Hf(NMe₂)₃* + C₅H₅*", "reacting_bonds": {"where_the_path's_search_began": "with only the ligand brought to a RuH₃ bonded to nine Ru", "bonds_to_break": ["Hf81–C82", "Hf81–C83", "Hf81–C84", "Hf81–C85", "Hf81–C86"], "pairs_that_the_search_drew_together": ["C84–Ru50"]}, "outcome": "One saddle was found on the path. The product has a lower form, which a learned potential found and DFT relaxed, and the way to it wasn't calculated. The reaction energy is that form's.", "doubts": ["Some of these results are doubtful; see the notes after them."], "values": [{"quantity": "barrier, from the bound molecule to the highest saddle", "eV": {"r²SCAN+rVV10": 1.89, "optB88-vdW": 1.85, "rev-vdW-DF2": 1.86, "RPBE": 2.73}, "agreement": "The slab's 3 methods with dispersion span 0.04 eV, or 2% of r²SCAN+rVV10's value."}, {"quantity": "energy of the highest saddle, from the reactants apart", "eV": {"r²SCAN+rVV10": 0.85, "optB88-vdW": 0.73, "rev-vdW-DF2": 1.01, "RPBE": 3.53}, "agreement": "The slab's 3 methods with dispersion agree on the sign, and span 0.28 eV, or 33% of r²SCAN+rVV10's value. RPBE, without dispersion, has the same sign as r²SCAN+rVV10."}, {"quantity": "reaction energy with all the products on the surface, from the reactants apart", "eV": {"r²SCAN+rVV10": -0.13, "optB88-vdW": -0.23, "rev-vdW-DF2": 0.06, "RPBE": 2.74}, "agreement": "The slab's 3 methods with dispersion disagree on the sign, and span 0.29 eV, or 223% of r²SCAN+rVV10's value. RPBE, without dispersion, has the opposite sign to r²SCAN+rVV10."}], "states": [{"state": "the saddle", "is": "a saddle", "energy_eV": 0.85, "lengths_Å": {"Hf81–C82": 4.44, "Hf81–C83": 3.23, "Hf81–C84": 2.76, "Hf81–C85": 3.92, "Hf81–C86": 4.78, "C84–Ru50": 3.22}, "imaginary_wavenumber_per_cm": 28, "bonded_neighbours_Å": {"Ru50": "H70 1.86, H65 1.86, C83 2.50, 9 Ru at 2.68 to 2.72", "Hf81": "N102 1.99, N111 2.03, N93 2.04, C84 2.76, Ru49 3.33", "C82": "H87 1.08, C86 1.38, C83 1.44", "C83": "H88 1.08, C82 1.44, C84 1.46, Ru50 2.50", "C84": "H89 1.09, C85 1.38, C83 1.46, Hf81 2.76", "C85": "H90 1.08, C84 1.38, C86 1.43", "C86": "H91 1.08, C82 1.38, C85 1.43"}, "bader_charges_e": {"Ru50": 0.26, "Hf81": 2.35, "C82": -0.04, "C83": -0.16, "C84": -0.17, "C85": -0.04, "C86": -0.04, "sum over the atoms from the gas": 0.39}, "work_function_eV": 3.9, "dipole_e_Å": 0.7, "other_bonds_since_the_reactants": "Ru49–Hf81 formed, and Ru50–H69 parted"}, {"state": "the settled product", "bonded_neighbours_Å": {"Ru50": "H65 1.82, H69 1.86, H70 1.88, 9 Ru at 2.61 to 2.71", "Hf81": "N93 2.02, N102 2.02, N111 2.03, H76 2.33, Ru56 3.19, Ru53 3.27, Ru52 3.28", "C82": "H87 1.08, C83 1.37, C86 1.46", "C83": "H88 1.08, C82 1.37, C84 1.44", "C84": "H89 1.08, C85 1.37, C83 1.44", "C85": "H90 1.08, C84 1.37, C86 1.45", "C86": "H91 1.08, C85 1.45, C82 1.46, Ru62 2.41"}, "bader_charges_e": {"Ru50": 0.22, "Hf81": 2.3, "C82": -0.06, "C83": -0.05, "C84": -0.05, "C85": -0.05, "C86": -0.14}, "work_function_eV": 4.07, "dipole_e_Å": 0.6}], "notes_on_the_results": {"doubts": ["In the saddle the molecule comes within 2.4 Å of its periodic image, so the values are those of a crowded layer."]}}, {"sort": "scission of its Hf–NMe₂ bond", "equation": "HfCp(NMe₂)₃ → Hf(C₅H₅)(NMe₂)₂* + NMe₂*", "outcome": "All the structures that it had calculated, on any proposed path, were then linked to their near neighbours. The top that is given is the highest structure on the lowest such chain from the whole molecule to a product of this sort, perhaps at another site. That product is the one given on the surface. Any doubts or notes on a saddle or a path are the first search's.", "doubts": ["Its top is the highest structure on the lowest way through all that DFT's search calculated, and may be no true saddle.", "Some of these results are doubtful; see the notes after them."], "values": [{"quantity": "barrier, from the bound molecule to the approximate top", "eV": {"r²SCAN+rVV10": 1.49, "optB88-vdW": 1.54, "rev-vdW-DF2": 1.53, "RPBE": 2.58}, "agreement": "The slab's 3 methods with dispersion span 0.05 eV, or 3% of r²SCAN+rVV10's value."}, {"quantity": "energy of the approximate top, from the reactants apart", "eV": {"r²SCAN+rVV10": 0.44, "optB88-vdW": 0.43, "rev-vdW-DF2": 0.68, "RPBE": 3.38}, "agreement": "The slab's 3 methods with dispersion agree on the sign, and span 0.25 eV, or 57% of r²SCAN+rVV10's value. RPBE, without dispersion, has the same sign as r²SCAN+rVV10."}, {"quantity": "reaction energy with all the products on the surface, from the reactants apart", "eV": {"r²SCAN+rVV10": -0.23, "optB88-vdW": -0.2, "rev-vdW-DF2": 0.06, "RPBE": 2.87}, "agreement": "The slab's 3 methods with dispersion disagree on the sign, and span 0.29 eV, or 126% of r²SCAN+rVV10's value. RPBE, without dispersion, has the opposite sign to r²SCAN+rVV10."}], "states": [{"state": "the approximate top", "lengths_Å": {"Hf81–N93": 3.64, "Hf81–Ru52": 3.49, "N93–Ru64": 2.12}, "bonded_neighbours_Å": {"Ru52": "H67 1.79, H71 1.83, H72 1.89, 9 Ru at 2.64 to 2.75", "Ru64": "H68 1.83, H79 1.83, H67 1.85, N93 2.12, 9 Ru at 2.72 to 2.94", "Hf81": "N111 2.03, N102 2.04, H72 2.17, C82 2.47, C83 2.47, C86 2.63, C84 2.65, C85 2.75, Ru53 3.47", "N93": "C92 1.45, C94 1.45, Ru64 2.12"}, "bader_charges_e": {"Ru52": 0.13, "Ru64": 0.45, "Hf81": 2.29, "N93": -1.0}, "work_function_eV": 3.71, "dipole_e_Å": 0.8}, {"state": "the products together on the surface", "bonded_neighbours_Å": {"Ru52": "H67 1.80, H71 1.89, H72 1.98, 9 Ru at 2.59 to 2.74", "Ru64": "H67 1.83, H68 1.84, H79 1.87, N93 2.07, 9 Ru at 2.73 to 2.95", "Hf81": "N102 2.02, N111 2.04, C86 2.51, C85 2.52, C82 2.53, C84 2.54, C83 2.54, Ru53 3.02", "N93": "C94 1.44, C92 1.44, Ru64 2.07"}, "bader_charges_e": {"Ru52": 0.18, "Ru64": 0.47, "Hf81": 2.27, "N93": -1.0}, "work_function_eV": 3.74, "dipole_e_Å": 0.79}], "notes_on_the_results": {"doubts": ["In the saddle the molecule comes within 3.0 Å of its periodic image, so the values are those of a crowded layer."]}}], "rates": {"about": "Rates are by transition-state theory, from each named method's energies on r²SCAN+rVV10's structures, with a value for each temperature. The spread is the range of the methods' logarithms. rev-vdW-DF2 and optB88-vdW are close kin, so their agreement shows little. Gases are ideal, with their translation, rigid rotation, symmetry number and spin. Calculated vibrations are r²SCAN+rVV10's harmonic ones, of the whole molecule and of the surface's light atoms that it engages. A small imaginary one counts as real, and any under 50 cm⁻¹ is raised to that. Estimated vibrations come from a rule of ours, which turns a gas's rigid motions into soft vibrations and is fitted to calculated ones, so their prefactors are only typical ones. On 919 calculated states, most of them outside that fit, it misses the free energy's thermal part by 12% on average (about 13-fold in a rate at 280 °C), and by far more with bulky ligands, so it's shifted to match a like calculated state where there is one. Every site is taken to cover 0.2 nm², to match the calculated one, to ignore its neighbours and to trap each molecule that strikes it while it's empty. Desorption follows from that by detailed balance. “At once” marks a constant over kT/h, about 10¹³ s⁻¹, where this theory fails and no spread is given. A reaction's rate is how fast an unreacted site is converted for good, if that were its only reaction. A product can fall back until its by-product leaves, or until a further step uses it up, which is assumed to take a second. Only the time that a site spends unreacted is counted, so a rate can exceed that step's. An H atom that splits off an arriving molecule on a metal is assumed not to return. The rate includes the wait for a molecule, so it can't exceed the collisions, and methods that all reach that limit may still differ on the barrier. Tunnelling, other conformers and a weakly bound molecule's free gliding are left out, so the spread isn't the whole error. These are single steps on an ideal face, and not rates of growth.", "celsius": [150, 250, 350, 450], "gas_pressure_Pa": 10, "log10_collisions_with_a_site_per_second": [4.1, 4.1, 4.0, 4.0], "the_whole_molecule": {"vibrations": "calculated", "entropy_of_adsorption_J_per_mol_K_at_250_C_and_1_bar": -216, "desorption": {"log10_prefactor_per_second_at_250_C": 19.2, "arrhenius_activation_energy_eV_at_250_C": {"r²SCAN+rVV10": 0.95, "rev-vdW-DF2": 0.76, "optB88-vdW": 1.02}, "log10_rate_constant_per_second": {"r²SCAN+rVV10": [7.8, 10.0, 11.4, 12.4], "rev-vdW-DF2": [10.1, 11.8, 13.0, "at once"], "optB88-vdW": [6.9, 9.3, 10.9, 12.0], "spread": [3.2, 2.5, 2.1, null]}}, "log10_share_of_sites_taken_if_it_did_not_react": {"r²SCAN+rVV10": [-3.6, -5.9, -7.4, -8.4], "rev-vdW-DF2": [-6.0, -7.8, -9.0, -9.8], "optB88-vdW": [-2.8, -5.2, -6.8, -8.0], "spread": [3.2, 2.6, 2.2, 1.8]}}, "reactions": [{"equation": "HfCp(NMe₂)₃ → C₁₁H₂₂HfN₃* + H*, by C–H scission", "note": "By r²SCAN+rVV10 at 150 °C its H could return within a second, so its rate holds only if that H is carried off.", "vibrations": "calculated", "over_its_transition_state_from_the_bound_molecule": {"log10_prefactor_per_second_at_250_C": 13.3, "arrhenius_activation_energy_eV_at_250_C": {"r²SCAN+rVV10": 1.15, "rev-vdW-DF2": 1.1, "optB88-vdW": 1.21}, "log10_rate_constant_per_second": {"r²SCAN+rVV10": [-0.4, 2.2, 4.0, 5.3], "rev-vdW-DF2": [0.2, 2.7, 4.4, 5.7], "optB88-vdW": [-1.1, 1.6, 3.5, 4.9], "spread": [1.3, 1.1, 0.9, 0.8]}}, "log10_reverse_rate_constant_per_second": {"r²SCAN+rVV10": [9.6, 10.4, 10.9, 11.3], "rev-vdW-DF2": [10.2, 10.8, 11.3, 11.6], "optB88-vdW": [9.8, 10.6, 11.1, 11.4], "spread": [0.6, 0.4, 0.4, 0.3]}, "log10_chance_that_a_colliding_molecule_reacts_before_it_leaves": {"r²SCAN+rVV10": [-8.1, -7.7, -7.4, -7.1], "rev-vdW-DF2": [-9.9, -9.1, -8.6, -8.2], "optB88-vdW": [-8.1, -7.7, -7.3, -7.1], "spread": [1.8, 1.4, 1.3, 1.1]}, "log10_rate_per_site_per_second_if_it_were_the_only_reaction": {"r²SCAN+rVV10": [-4.0, -3.6, -3.4, -3.1], "rev-vdW-DF2": [-5.7, -5.1, -4.5, -4.2], "optB88-vdW": [-3.9, -3.6, -3.3, -3.1], "spread": [1.8, 1.5, 1.2, 1.1]}}, {"equation": "HfCp(NMe₂)₃ → Hf(NMe₂)₃* + C₅H₅*", "note": "By r²SCAN+rVV10 at 150 °C its product mostly falls back, so its rate rests on the assumed further step, and would be higher if that is quicker, as when its parts move apart on the metal or one of them desorbs.", "vibrations": "calculated and estimated", "over_its_transition_state_from_the_bound_molecule": {"log10_prefactor_per_second_at_250_C": 13.3, "log10_rate_constant_per_second": {"r²SCAN+rVV10": [-8.7, -4.5, -1.6, 0.5], "rev-vdW-DF2": [-8.3, -4.2, -1.4, 0.7], "optB88-vdW": [-8.2, -4.1, -1.3, 0.7], "spread": [0.5, 0.4, 0.3, 0.2]}}, "log10_rate_per_site_per_second_if_it_were_the_only_reaction": {"r²SCAN+rVV10": [-14.8, -15.0, -15.0, -15.1], "rev-vdW-DF2": [-17.0, -16.8, -16.6, -16.4], "optB88-vdW": [-13.6, -14.0, -14.2, -14.4], "spread": [3.4, 2.8, 2.4, 2.0]}}, {"equation": "HfCp(NMe₂)₃ → Hf(C₅H₅)(NMe₂)₂* + NMe₂*", "note": "An approximate top stands in for its transition state, so its rate is rough. By r²SCAN+rVV10 at 150 °C its product mostly falls back, so its rate rests on the assumed further step, and would be higher if that is quicker, as when its parts move apart on the metal or one of them desorbs.", "vibrations": "calculated and estimated", "over_its_transition_state_from_the_bound_molecule": {"log10_prefactor_per_second_at_250_C": 13.3, "log10_rate_constant_per_second": {"r²SCAN+rVV10": [-3.9, -0.6, 1.6, 3.3], "rev-vdW-DF2": [-4.4, -1.0, 1.3, 3.0], "optB88-vdW": [-4.5, -1.1, 1.2, 2.9], "spread": [0.6, 0.5, 0.4, 0.4]}}, "log10_rate_per_site_per_second_if_it_were_the_only_reaction": {"r²SCAN+rVV10": [-15.8, -16.1, -16.3, -16.5], "rev-vdW-DF2": [-19.3, -18.9, -18.7, -18.5], "optB88-vdW": [-16.1, -16.4, -16.6, -16.7], "spread": [3.5, 2.8, 2.4, 2.0]}}]}, "notes_on_the_results": {"doubts": ["The search for poses also met a reacted state (HfCp(NMe₂)₃ → HfC₁₁H₂₃N₃(H)*, with what it took from the face in brackets) at about -1.4 eV in r²SCAN+rVV10, below the bound molecule and every product on the surface that is given. No path to it is given, so the molecule may be held more firmly than these values and rates suggest."]}, "run_times": ["placing of the adsorbate's starts, by geometry alone: 9 s on 4 vCPUs (AMD EPYC).", "relaxations with a learned potential, and not DFT, 2 runs (118 atoms): 4 to 37 s each on one shared H100.", "anneals by molecular dynamics, and relaxations with a learned potential, and not DFT, 4 runs (118 atoms): 40 to 82 s each on one shared H100.", "search for poses with the learned potential PET-MAD-S 1.6.0 and D3 (118 atoms): 2,010 s on 16 vCPUs (AMD EPYC).", "r²SCAN+rVV10 relaxation, with the learned potential PET-MAD choosing the steps, 15 runs (80 to 118 atoms): 120 to 679 s each on 16 vCPUs (AMD EPYC, Intel Xeon).", "r²SCAN+rVV10 single point, with a search for lower electronic states, 20 runs (80 to 118 atoms): 584 to 2,481 s each on 16 vCPUs (AMD EPYC, Intel Xeon).", "r²SCAN+rVV10 relaxation of a molecule in the DFT code, with the learned potential PET-MAD choosing the steps (38 atoms): 99 s on 16 vCPUs (AMD EPYC).", "r²SCAN+rVV10 single point of a molecule in the DFT code, with a search for lower electronic states (38 atoms): 65 s on 16 vCPUs (AMD EPYC).", "search for the step's paths with the learned potential PET-MAD and D3(BJ), 3 runs (118 atoms): 4,764 to 6,379 s each on 16 vCPUs (AMD EPYC).", "r²SCAN+rVV10 search for saddles and their ends in the DFT code, with the learned potential PET-MAD choosing the steps, 3 runs (118 atoms): 3,159 to 14,602 s each on 32 vCPUs (AMD EPYC, Intel Xeon).", "rev-vdW-DF2 single point, with a search for lower electronic states, 6 runs (80 to 118 atoms): 302 to 1,297 s each on 16 vCPUs (AMD EPYC, Intel Xeon).", "optB88-vdW single point, with a search for lower electronic states, 6 runs (80 to 118 atoms): 307 to 1,777 s each on 16 vCPUs (AMD EPYC, Intel Xeon).", "RPBE single point, with a search for lower electronic states, 6 runs (80 to 118 atoms): 247 to 852 s each on 16 vCPUs (AMD EPYC, Intel Xeon).", "rev-vdW-DF2 single point of a molecule in the DFT code, with a search for lower electronic states (38 atoms): 35 s on 16 vCPUs (AMD EPYC).", "optB88-vdW single point of a molecule in the DFT code, with a search for lower electronic states (38 atoms): 25 s on 16 vCPUs (AMD EPYC).", "RPBE single point of a molecule in the DFT code, with a search for lower electronic states (38 atoms): 15 s on 16 vCPUs (AMD EPYC).", "rev-vdW-DF2 single points on 3 structures in the DFT code, with a search for lower electronic states, 2 runs (118 atoms): 1,133 to 1,840 s each on 16 vCPUs (AMD EPYC).", "optB88-vdW single points on 3 structures in the DFT code, with a search for lower electronic states, 2 runs (118 atoms): 1,220 to 1,585 s each on 16 vCPUs (AMD EPYC).", "RPBE single points on 3 structures in the DFT code, with a search for lower electronic states, 2 runs (118 atoms): 1,022 to 1,219 s each on 16 vCPUs (AMD EPYC).", "r²SCAN+rVV10 relaxation, with the learned potential PET-MAD choosing the steps (118 atoms): 1,412 s on 32 vCPUs (Intel Xeon).", "r²SCAN+rVV10 single point, with a search for lower electronic states (118 atoms): 560 s on 32 vCPUs (AMD EPYC).", "rev-vdW-DF2 single points on 3 structures in the DFT code, with a search for lower electronic states (118 atoms): 770 s on 32 vCPUs (AMD EPYC).", "optB88-vdW single points on 3 structures in the DFT code, with a search for lower electronic states (118 atoms): 1,163 s on 32 vCPUs (Intel Xeon).", "RPBE single points on 3 structures in the DFT code, with a search for lower electronic states (118 atoms): 1,895 s on 32 vCPUs (Intel Xeon).", "r²SCAN+rVV10 force constants by finite differences in the DFT code, 14 runs (38 to 118 atoms): 280 to 8,204 s each on 16 vCPUs (AMD EPYC, Intel Xeon)."]}